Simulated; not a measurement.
{"formula": "Mg4NiAg", "space_group": "P4/mmm", "property": "plasma frequency and Fermi velocity", "method": {"name": "r²SCAN", "program": "The DFT code and BoltzTraP2 26.3.1", "known_error": "In our tests on 28 metals, its plasma frequencies missed the measured ones by 13% in the median and were mostly too high, most of all in the magnets Fe and FeSn, at 1.7 and 2.6 times the measured."}, "notes": ["BoltzTraP2 interpolated the bands from 1200 irreducible k-points. The sums over the Fermi surface are at 300 K, without spin–orbit coupling. The plasma frequency is Drude's, unscreened. All electrons are taken to have one mean free path λ, which isn't calculated. Correlations that make electrons heavier are left out."], "structure": {"cell": {"a": 3.2, "c": 10.462}, "sites": [["Mg", "2g", 0, 0, 0.338], ["Mg", "2h", 0.5, 0.5, 0.134], ["Ni", "1a", 0, 0, 0], ["Ag", "1d", 0.5, 0.5, 0.5]], "relaxed_in": "r²SCAN", "starting_structure": "a calculated one from the Alexandria database"}, "values": {"plasma_frequency_eV": 6.59, "rms_fermi_velocity_1e5_m_per_s": 8.94, "resistivity_times_mean_free_path_1e-16_ohm_m2": 10.6, "lowest_plasma_frequency_eV": 6.47, "highest_plasma_frequency_eV": 6.64, "resistivity_times_mean_free_path_along_best_axis_1e-16_ohm_m2": 10.1, "resistivity_times_mean_free_path_along_worst_axis_1e-16_ohm_m2": 11.6}, "ground_state": {"method": "r²SCAN", "program": "dft", "energy_above_hull_meV_per_atom": 41, "magnetic_order": "none"}, "notes_on_the_results": {"notes": ["The plasma frequency is 6.64 eV in the ab plane and 6.47 along c, with a root mean square of 6.59. On their own k-mesh, these sums have 0.37 states per eV and atom at the Fermi level.", "The resistivity times λ is 10.1 × 10⁻¹⁶ Ω m² in the ab plane and 11.6 along c, with a harmonic mean of 10.6."]}, "run_times": {"this_property": ["r²SCAN single point with band energies, 5 runs (6 atoms, 432 k-points): from 11 s (bands at 84 k-points) to 21 s (bands at 320 k-points) on 4 vCPUs (AMD EPYC), summing to 89 s.", "r²SCAN single point with band energies, 2 runs (6 atoms, 432 k-points): 8 s (bands at 462 k-points) and 11 s (bands at 1,200 k-points) on 16 vCPUs (AMD EPYC).", "BoltzTraP2, band interpolation and Boltzmann transport, 4 runs (6 atoms): from 10 s (6 bands, 84 irreducible k-points) to 19 s (6 bands, 1,200 irreducible k-points) on 4 vCPUs (Intel Xeon), summing to 56 s.", "Together these used 15 vCPU-minutes."]}}